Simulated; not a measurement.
{"formula": "Ca2ZnIrO6", "space_group": "C2/m", "property": "infrared spectrum", "method": {"name": "r²SCAN, from the harmonic vibrations at Γ and the Born charges, with those charges from Berry phases, and with the electronic permittivity in HSE06", "program": "dft", "known_error": "In our tests of r²SCAN on 200 measured infrared and Raman lines of 41 crystals, half of the frequencies were within 1.6% and nine in ten within 7%, soft ones worst, but no intensity was compared with a measurement; none of those tests was on a magnet."}, "notes": ["In our tests HSE06's electronic permittivity was 5% below the measured one in MnO, and 7 to 25% below PBEsol+U's in four oxides.", "By symmetry, the optical modes are 7Ag + 5Bg, seen in Raman spectra alone; and 6Au + 9Bu, seen in infrared spectra alone.", "Only a few kinds of bond are examined in naming a mode's motion, so it may also stretch others.", "The magnetic order has less symmetry than the atoms, and the modes are averaged over its domains, so any splitting that it causes is left out.", "The lines are at their harmonic, transverse frequencies. Stability away from Γ wasn't calculated. Intensities are areas, averaged over directions and for a mole of the formula as it's written. A relative one has the largest as 100, and is null where symmetry forbids the line. Brackets give the direction of the field that is absorbed. Only the main shares of the kinetic energy are given.", "The values leave out spin–orbit coupling.", "The remaining notes are on the crystal's structure and ground state.", "With spin–orbit coupling a gap in r²SCAN is usually too narrow, so it needn't be nearer the real one than the gap without.", "The magnetic orders were compared without spin–orbit coupling, which is strong on Ir, and can change which is lowest.", "r²SCAN can choose the wrong magnetic order, or give one to a crystal that really has none."], "caution": "Some of these results are doubtful; see the notes after them.", "values": {"infrared_active_lines": 15, "strongest_line_cm-1": 604, "its_intensity_km_per_mol": 1889, "total_intensity_km_per_mol": 10897, "highest_polar_longitudinal_frequency_cm-1": 765, "lines": [{"frequency_cm-1": 103, "symmetry": "Bg", "relative_intensity": null, "raman_active": true, "kinetic_energy": "O 61%, Ca 39%"}, {"frequency_cm-1": 103, "symmetry": "Au (∥ b)", "relative_intensity": 30, "raman_active": false, "kinetic_energy": "Ca 51%, O 41%"}, {"frequency_cm-1": 123, "symmetry": "Bg", "relative_intensity": null, "raman_active": true, "kinetic_energy": "O 99%"}, {"frequency_cm-1": 155, "symmetry": "Bu (⊥ b)", "relative_intensity": 25, "raman_active": false, "kinetic_energy": "Zn 81%"}, {"frequency_cm-1": 183, "symmetry": "Au (∥ b)", "relative_intensity": 17, "raman_active": false, "kinetic_energy": "Zn 73%, O 16%"}, {"frequency_cm-1": 187, "symmetry": "Bu (⊥ b)", "relative_intensity": 22, "raman_active": false, "kinetic_energy": "Ca 74%, Ir 19%"}, {"frequency_cm-1": 200, "symmetry": "Bu (⊥ b)", "relative_intensity": 10, "raman_active": false, "kinetic_energy": "Zn 66%, Ca 22%"}, {"frequency_cm-1": 203, "symmetry": "Ag", "relative_intensity": null, "raman_active": true, "kinetic_energy": "Ca 99%"}, {"frequency_cm-1": 215, "symmetry": "Bg", "relative_intensity": null, "raman_active": true, "kinetic_energy": "Ca 59%, O 41%"}, {"frequency_cm-1": 225, "symmetry": "Ag", "relative_intensity": null, "raman_active": true, "kinetic_energy": "Ca 87%"}, {"frequency_cm-1": 230, "symmetry": "Bu (⊥ b)", "relative_intensity": 18, "raman_active": false, "kinetic_energy": "Ca 56%, Ir 28%"}, {"frequency_cm-1": 254, "symmetry": "Au (∥ b)", "relative_intensity": 2, "raman_active": false, "kinetic_energy": "O 62%, Ca 19%, Ir 17%"}, {"frequency_cm-1": 305, "symmetry": "Au (∥ b)", "relative_intensity": 0, "raman_active": false, "kinetic_energy": "O 93%"}, {"frequency_cm-1": 307, "symmetry": "Ag", "relative_intensity": null, "raman_active": true, "kinetic_energy": "O 88%"}, {"frequency_cm-1": 314, "symmetry": "Au (∥ b)", "relative_intensity": 47, "raman_active": false, "kinetic_energy": "O 72%, Ir 24%"}, {"frequency_cm-1": 340, "symmetry": "Bu (⊥ b)", "relative_intensity": 42, "raman_active": false, "kinetic_energy": "O 70%, Ir 22%"}, {"frequency_cm-1": 352, "symmetry": "Bu (⊥ b)", "relative_intensity": 50, "raman_active": false, "kinetic_energy": "O 82%"}, {"frequency_cm-1": 391, "symmetry": "Bg", "relative_intensity": null, "raman_active": true, "kinetic_energy": "O 100%"}, {"frequency_cm-1": 398, "symmetry": "Bu (⊥ b)", "relative_intensity": 53, "raman_active": false, "kinetic_energy": "O 86%"}, {"frequency_cm-1": 410, "symmetry": "Ag", "relative_intensity": null, "raman_active": true, "kinetic_energy": "O 100%"}, {"frequency_cm-1": 443, "symmetry": "Ag", "relative_intensity": null, "raman_active": true, "kinetic_energy": "O 98%"}, {"frequency_cm-1": 550, "symmetry": "Ag", "relative_intensity": null, "raman_active": true, "kinetic_energy": "O 100%", "motion": "stretches Ir–O"}, {"frequency_cm-1": 553, "symmetry": "Bg", "relative_intensity": null, "raman_active": true, "kinetic_energy": "O 100%", "motion": "stretches Ir–O and Zn–O"}, {"frequency_cm-1": 592, "symmetry": "Bu (⊥ b)", "relative_intensity": 88, "raman_active": false, "kinetic_energy": "O 93%", "motion": "stretches Ir–O"}, {"frequency_cm-1": 604, "symmetry": "Au (∥ b)", "relative_intensity": 100, "raman_active": false, "kinetic_energy": "O 94%", "motion": "stretches Ir–O and Zn–O"}, {"frequency_cm-1": 647, "symmetry": "Bu (⊥ b)", "relative_intensity": 73, "raman_active": false, "kinetic_energy": "O 95%", "motion": "stretches Ir–O and Zn–O"}, {"frequency_cm-1": 753, "symmetry": "Ag", "relative_intensity": null, "raman_active": true, "kinetic_energy": "O 100%", "motion": "stretches Ir–O and Zn–O"}]}, "structure": {"cell": {"a": 9.444, "b": 5.451, "c": 5.508, "beta": 124.85}, "sites": [["Ca", "4i", 0.2491, 0, 0.7315], ["Zn", "2a", 0, 0, 0], ["Ir", "2d", 0, 0.5, 0.5], ["O", "4i", 0.2627, 0, 0.1623], ["O", "8j", 0.0564, 0.2545, 0.3165]], "relaxed_in": "r²SCAN", "starting_structure": "a calculated one from the Alexandria database"}, "ground_state": {"method": "r²SCAN", "program": "dft", "energy_above_hull_meV_per_atom": 14, "magnetic_order": "antiferromagnetic"}, "notes_on_the_results": {"notes": ["The second strongest line, at 592 cm⁻¹, is 88% as strong as the strongest, so a small error could make them change places.", "The Born charges, as means over directions and each element's atoms, are 2.49 for Ca, 3.41 for Zn, 6.95 for Ir and −2.56 for O. A line's dipole needn't follow from the mean Born charges, since their principal values run from −4.28 to −1.58 for O.", "The remaining notes are on the crystal's structure and ground state.", "Without a U, the gap in r²SCAN of a compound with moments on an open d shell can be several times too narrow."]}, "run_times": {"this_property": ["r²SCAN finite-difference Γ-point phonons with their ground state (20 atoms, 168 k-points, spin-polarised): 8.2 min on 16 vCPUs (AMD EPYC).", "r²SCAN single point with Berry-phase polarisation, 31 runs (20 atoms, 245 k-points, spin-polarised): 34 to 99 s each on 16 vCPUs (Intel Xeon), summing to 38 min.", "HSE06 single point (20 atoms, 36 k-points, spin-polarised): 43 s on 16 vCPUs (Intel Xeon).", "HSE06 DFPT permittivity and Born charges with their ground state (20 atoms, 36 k-points, further k-points of its own for the field's response, spin-polarised): 8.8 min on 32 vCPUs (Intel Xeon).", "Together these used 17 vCPU-hours."]}}